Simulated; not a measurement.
{"formula": "CaSn2Sb", "space_group": "P4/mmm", "property": "electric field gradients and quadrupole couplings", "method": {"name": "r²SCAN+rVV10", "program": "dft", "known_error": "In our tests on 74 crystals, 83 quadrupole couplings of various elements lay typically 10% from the measured ones, and within 25% four times in five, though small ones can be far off."}, "notes": ["The gradients are for atoms at rest. Vzz is the tensor's principal value of largest size. A coupling is the size of eQVzz/h, for the isotope's tabulated quadrupole moment Q (Stone, IAEA, INDC(NDS)-0833, 2021).", "Spin–orbit coupling is left out, which can move the gradients at and beside Sn and Sb. In our tests it moved some heavy elements' by next to nothing, and Bi's in Bi₂Se₃ by over half."], "caution": "Some of these results are doubtful; see the notes after them.", "structure": {"cell": {"a": 4.576, "c": 5.1}, "sites": [["Ca", "1a", 0, 0, 0], ["Sn", "2e", 0, 0.5, 0.5], ["Sb", "1c", 0.5, 0.5, 0]], "relaxed_in": "r²SCAN+rVV10", "starting_structure": "a calculated one from the Alexandria database"}, "values": {"sites": {"Ca": {"Vzz_1e21_V_per_m2": 1.04, "asymmetry": 0.0, "isotope": "43Ca", "quadrupole_coupling_size_MHz": 1.03, "highest_NQR_line_MHz": 0.22}, "Sn": {"Vzz_1e21_V_per_m2": -11.3, "asymmetry": 0.87}, "Sb": {"Vzz_1e21_V_per_m2": 27.3, "asymmetry": 0.0, "Vzz_axis": "along c", "isotope": "121Sb", "quadrupole_coupling_size_MHz": 359, "highest_NQR_line_MHz": 108}}}, "ground_state": {"method": "r²SCAN+rVV10", "program": "dft", "energy_above_hull_meV_per_atom": 123, "magnetic_order": "none"}, "notes_on_the_results": {"notes": ["By Löwdin's projections, Sb's p orbital along the axis of Vzz holds 0.95 electrons, and the two across it 1.24 each on average. These counts move charge from anions to cations, so they compare only between sites with like neighbours, and to about 0.03 electron. In our tests such counts followed large changes of a gradient, but not always those of about 10%.", "At Ca and Sn, a coarser mesh of k-points may change the gradient by up to a quarter, or by 0.04 × 10²¹ V/m² where it is small.", "Where the asymmetry is near 1, Vzz's sign and axis say little."]}, "run_times": {"this_property": ["r²SCAN+rVV10 single point with electric field gradients, 2 runs (4 atoms): 9 s (3,564 k-points) and 15 s (9,248 k-points) on 16 vCPUs (AMD EPYC).", "r²SCAN+rVV10 single point (4 atoms, 2,016 k-points): 18 s on 4 vCPUs (AMD EPYC).", "Together these used 7.6 vCPU-minutes."]}}